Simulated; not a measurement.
{"film": "amorphous In–Zn oxide (In:Zn = 1:2)", "defect": "an oxygen vacancy", "series": "Oxygen vacancies in amorphous In–Zn oxide (In:Zn = 1:2), from site to site", "method": "Plane-wave PAW DFT in our DFT code, at the one k-point (¼, ¼, ¼) and at the film's own fixed lattice. r²SCAN found the structures, with the middle of a smooth cutoff at 330 eV in the searches and then at 540 eV. HSE06, DD-PBE0 and HISS are single points at those structures, at 510 eV. DD-PBE0 has 1/ε∞ = 0.249 of exact exchange, by the film's calculated ε∞, and HISS is a double range-separated hybrid. An even number of electrons was relaxed without spin, and then tested for a lower magnetic state in r²SCAN, but in the hybrids only at saddles with a narrow gap. \"HSE06, relaxed\" is no single point, but has each structure converged again in HSE06. At each charge DFT relaxed starting structures about the site, and for a full shell that stayed there a learned potential proposed more. The lowest form at the site was taken, which needn't be the lowest in the cell. Where hops were searched, it then settled, step by step, into any lower minimum that it reaches with its electrons kept, either over less than 0.2 eV or, if that minimum is no hop away, by a way no higher than its lowest hop. Values are for the settled form unless they say otherwise. A vacancy lies at that O site of the perfect film which is left over when all O are matched to those by the least movement, so it can move while trapped electrons stay on some of the same metals. An ionised one often settles at another site, and its main level then includes that move. Annealing, which wasn't done, would let an ionised one find lower sites and the glass close up further about it, and so raise its levels. A formation energy has the Fermi level at the conduction edge, counts O from ½O₂ and H from ½H₂ at rest, and has Kumagai and Oba's correction for a charge's images. A level (q/q′) is the Fermi level at which those charges tie. Levels are counted from the same method's conduction edge in the perfect cell, with its atoms at rest, so a negative one is in the gap and a positive one in the band. That edge is at Γ, from a 2×2×2 mesh. Electrons that spread over more than a quarter of the atoms are the band's, and give no value. Atoms' shares and charges, lengths and harmonic wavenumbers are r²SCAN's. A free energy adds the ideal gas and three modes for each atom that comes or goes, and no other change in the film's vibrations or edges. To see whether the glass itself had relaxed, each full shell's form was undone, with any missing O put back in the best of up to 25 holes. A form one hop away wasn't, and may include such a gain. It's the end of one of the lowest few hops, and others may end lower. In, Ga and Zn count as bonded to O within 2.65, 2.35 and 2.5 Å, and to H within 2.45, 2.2 and 2.25. A bond to O is broken or made if it passes that by 0.15 Å on both sides. Coordinates are in Å from the O, the vacant site, the H or the middle of two H.", "film's_making": "The film is modelled by 7 cubic, periodic and stoichiometric cells of 156 atoms, with no surface and no hydrogen of their own. A learned potential cooled each from a melt, at 10 K/ps from 1,900 to 700 K, at no pressure. 1 more of this film's cells was dropped for beginning to crystallise. r²SCAN relaxed the cells to zero pressure, though a cube keeps a shear stress of about 1 GPa, and aged them: it put a vacancy (neutral, and +2) or a proton at each O, or a hydride beside each metal atom, relaxed, undid that and relaxed again, and kept any form that was over 0.04 eV lower with no O–O or metal–metal bond. A wider search can still find lower ones. A sputtered or ALD film isn't made so, and its structure may differ.", "known_errors": "At 34 sites r²SCAN's search was repeated with twice the effort and another seed. Of their 60 forms, 49 kept their energy within 0.05 eV. Seven came out lower, by up to 0.4 eV (about 30% of r²SCAN's gap), and four higher, by up to 0.75. Forms in five compositions were relaxed again in cells eight times as large, in r²SCAN at the lower cutoff and with no new search. Some bare vacancies then gave their electrons to the band, and fell by 0.4 to 1.5 eV (30% of r²SCAN's gap or more), so the small cell can hold forms that a film wouldn't. They were all three neutral ones whose filled level lay within 0.3 eV of the conduction edge, three of 13 from there to 0.7, and seven of nine at +1 within 0.6, but none of 13 deeper forms. With electrons kept at the defect, 39 levels moved by 0.05 eV (root mean square; 4% of that gap), and 81 formation energies by 0.06, but 20 others, in which more than five atoms move over 0.5 Å, by 0.18 (15%). At the same structures, 16 r²SCAN levels differed in VASP by 0.04 eV, and 40 formation energies by 0.07 (root mean squares; 3 and 5% of the gap). From each method's conduction edge, 29 levels lay on average 0.57 eV higher in r²SCAN than in the RPA with G₀W₀'s edge, and 0.40 higher in HSE06 (19 and 14% of G₀W₀'s gap). DD-PBE0's and HISS's differed from the RPA's by 2 and 5% of it (root mean squares), though their gaps are 17% wider. Where the ionised vacancy barely stays at its site, how far it settles depends on the search. ", "lab_check": "We found no measured thermodynamic level or formation energy of this defect in an amorphous film, so those and their trends with composition are unchecked. In crystalline ZnO, each method makes the vacancy deep, with no stable +1 charge, as is observed. Its filled level's depth there was 32% (1.0 eV) less than its absorption peak's energy in HSE06, which misses our bar of 0.8 eV, and 9 to 11% less in DD-PBE0 and HISS. With no bar set, 53 neutral vacancies' filled levels in amorphous InGaZnO₄ were compared with the mean optical depths of states in two sorts of transistor, which were put down to vacancies only by comparison with DFT. On average HSE06's were 17 and 31% too shallow, DD-PBE0's 36 and 13% too deep, and HISS's within 15%. HSE06's gap of amorphous InGaZnO₄ is 21% under measured ones, and DD-PBE0's and HISS's are 8 to 9% over.", "cell": {"atoms": "In24 Zn48 O84", "side_Å": 12.61, "film's_density_g/cm³": 6.17}, "site": "cell 6, site 146 (In2Zn2), an O that was chosen at random, apart from its cell's others", "that_O_in_the_perfect_film": {"its_metals_(and_how_many_O_each_has)": "Zn at 1.95 Å (4 O), Zn at 2.03 Å (4 O), In at 2.12 Å (5 O), In at 2.51 Å (5 O)", "Bader_charge_e": -1.3, "electron's_potential_energy_over_the_mean_at_O_eV": 0.2, "atoms_within_3.5_Å_xyz": "O 0.00 0.00 0.00; Zn -1.29 0.30 -1.43; Zn 0.58 -1.70 0.95; In 1.23 1.64 -0.55; In -1.96 -0.08 1.57; O -2.64 0.96 -0.13; O -1.29 -2.03 1.78; O 1.76 -0.86 2.30; Zn 0.20 -2.24 -2.13; O -0.40 3.05 -0.64; O -1.59 -1.53 -2.24; O 0.33 -3.11 -0.39; O 1.56 2.53 1.33; O -0.87 0.87 3.10; O 3.25 0.86 0.09; O 1.80 1.37 -2.55; In 1.28 1.02 3.00"}, "cell's_gap_eV": {"r²SCAN": 1.11, "HSE06": 2.24, "DD-PBE0": 2.92, "HISS": 3.13, "HSE06, relaxed": 2.27}, "calculated_static_permittivity_in_the_correction": 14.1, "charges": [{"charge": "+2", "starting_structures": "28, of which 2 went to another place or bonding", "film's_change": {"furthest_move": "Zn by 1.16 Å", "move_over_0.5_Å": "3 Zn, 4 O and 1 In", "bonds_broken": "1 In–O and 3 Zn–O", "bonds_made": "1 In–O and 4 Zn–O"}, "atoms_within_3.5_Å_xyz": "Zn -1.27 0.76 -1.57; O 1.62 -0.70 1.97; O -0.44 2.46 -0.92; O -2.60 0.92 -0.10; In -2.29 -0.33 1.57; O -1.45 -1.24 -2.06; Zn 0.86 -2.38 1.22; In 1.68 2.33 -0.86; O -1.28 -2.12 1.73; O -1.03 0.93 2.76; Zn 0.22 -2.22 -2.14; In 1.09 1.09 2.75; O 0.22 -3.16 -0.43; O 3.24 1.06 0.04; O 1.57 2.80 1.21; Zn 3.26 -0.65 0.92", "formation_energy_eV": {"r²SCAN": 2.24, "HSE06": 2.53, "DD-PBE0": 3.15, "HISS": 3.66, "HSE06, relaxed": 2.57}, "of_which_the_images'_correction_in_r²SCAN_eV": 0.37}, {"charge": "+1", "starting_structures": "3, of which 3 gave electrons to the conduction band", "no_form": "r²SCAN found none here, and the hybrids weren't tried."}, {"charge": "0", "starting_structures": "35, of which 9 gave electrons to the conduction band", "trapped_electrons": {"of_the_highest_filled_level": "In with 3 O has 21% (and gains 0.74 e), Zn with 3 O has 16% (and gains 0.38 e)", "closest_of_those_metals": "In–Zn at 2.58 Å, against 2.99 in the perfect film"}, "film's_change": {"furthest_move": "O by 0.71 Å", "move_over_0.5_Å": "1 O, 1 In and 1 Zn", "bonds_broken": "1 In–O", "bonds_made": "1 In–O"}, "atoms_within_3.5_Å_xyz": "In 1.23 1.15 -0.67; Zn -1.11 0.34 -1.40; Zn 0.71 -2.13 1.19; O -2.49 0.95 -0.08; In -2.10 -0.13 1.69; O 1.50 2.27 1.14; O -1.26 -2.02 1.77; O 1.75 -0.91 2.32; O -1.56 -1.46 -2.17; Zn 0.24 -2.17 -2.15; O 0.28 -3.06 -0.42; O -0.89 0.88 3.07; O 3.28 0.68 -0.03; In 1.28 1.00 2.97", "trapped_electrons'_Kohn–Sham_level_eV": {"r²SCAN": -0.62, "HSE06": -1.26, "DD-PBE0": -1.92, "HISS": -1.79, "HSE06, relaxed": -1.3}, "formation_energy_eV": {"r²SCAN": 3.26, "HSE06": 3.01, "DD-PBE0": 3.02, "HISS": 3.39, "HSE06, relaxed": 3.01}}], "level_(+2/0)_from_the_conduction_edge_eV": {"r²SCAN": 0.51, "HSE06": 0.24, "DD-PBE0": -0.06, "HISS": -0.14, "HSE06, relaxed": 0.22}, "stable_charge_at_the_conduction_edge,_before_any_hop": {"r²SCAN": "+2", "HSE06": "+2", "DD-PBE0": "0", "HISS": "0", "HSE06, relaxed": "+2"}, "those_methods_agree_on_it": false, "notes": ["At charge +2, it settled further once its search was pooled with another in this cell.", "At charge +2, the film doesn't go back once the defect is undone, but in r²SCAN stays 0.40 eV over where it began."], "note_on_the_runs": "A run of rough relaxations has up to four, with the time of all and the steps of the longest.", "run_times": ["rough r²SCAN relaxations of a search, in our DFT code, 24 runs (155 to 156 atoms): 35 to 492 s each on 8 vCPUs (AMD EPYC).", "relaxations with a learned potential, and not DFT, 2 runs (155 atoms): 6 to 15 s each on one shared H100.", "rough r²SCAN relaxations of a search, in our DFT code, 18 runs (155 to 156 atoms): 70 to 1,082 s each on 4 vCPUs (AMD EPYC, AMD EPYC 9755, Intel Xeon).", "r²SCAN relaxation and single point, in our DFT code, 3 runs (155 to 156 atoms): 142 to 311 s each on 8 vCPUs (AMD EPYC, Intel Xeon).", "single points in HSE06, DD-PBE0, HISS, with the search for lower states, in our DFT code (155 atoms): 40 s on one H100.", "HSE06 relaxation and single point, in our DFT code, 2 runs (155 atoms): 19 to 21 s each on one H100.", "single points in HSE06, DD-PBE0, HISS, with the search for lower states, in our DFT code (155 atoms): 586 s on 16 vCPUs (AMD EPYC).", "the molecule O₂ in each method, in our DFT code (2 atoms): 65 s on one H200.", "r²SCAN force constants by finite differences, in our DFT code (156 atoms): 203 s on 8 vCPUs (AMD EPYC).", "r²SCAN relaxation and single point, in our DFT code (156 atoms): 10 s on one H200.", "single points in HSE06, DD-PBE0, HISS, with the search for lower states, in our DFT code (156 atoms): 33 s on one H200.", "HSE06 relaxation and single point, in our DFT code (156 atoms): 28 s on one H200.", "single points in r²SCAN, HSE06, DD-PBE0, HISS, with the search for lower states, in our DFT code (156 atoms): 98 s on one H200.", "single points in HSE06, with the search for lower states, in our DFT code (156 atoms): 31 s on one H200."]}